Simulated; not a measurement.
{"formula": "Ag2CO3", "space_group": "P2_1/m", "property": "lattice thermal conductivity", "of": {"temperature_K": 300}, "method": {"name": "the phonons' Boltzmann equation with three-phonon, four-phonon and isotope scattering, and wave-like tunnelling between branches, on forces from r²SCAN", "program": "The DFT code, phono3py 4.13 and FourPhonon 1.3, with our own scripts for the force constants", "known_error": "In our tests near 300 K, some in PBEsol, crystals that were too anharmonic for this method or had imaginary modes came out at 0.3 to 4 times the measured value."}, "notes": ["Wavevectors q are in the reciprocal axes of the conventional cell.", "The remaining notes are on the crystal's structure and ground state.", "r²SCAN puts Cu's and Ag's filled d levels too high, so such a compound's gap is typically 0.8 to 1.5 eV too narrow, and can close."], "caution": "Some of these results are doubtful; see the notes after them.", "values": {"conductivity_W_per_m_K": null}, "structure": {"cell": {"a": 3.181, "b": 9.642, "c": 4.905, "beta": 93.65}, "sites": [["Ag", "4f", 0.2363, 0.0716, 0.2007], ["C", "2e", 0.7977, 0.25, 0.7146], ["O", "2e", -0.0256, 0.25, 0.9601], ["O", "4f", 0.2897, 0.6348, 0.4069]], "relaxed_in": "r²SCAN", "starting_structure": "a calculated one from the Alexandria database"}, "ground_state": {"method": "r²SCAN", "program": "dft", "energy_above_hull_meV_per_atom": 0, "magnetic_order": "none"}, "notes_on_the_results": {"notes": ["The conductivity isn't settled, since the calculation gives its phonons a mean width of 12.4% of their frequencies, which is too wide for the method, whose limit is 8%. That width may be the method's error, since the crystal has stiff bonds, with phonons up to 1504 cm⁻¹, and where such bonds swing, as in a molecular ion, this method can overstate four-phonon scattering. Without four-phonon scattering, whose calculated rates are unsure once they are so high, the mean width would be 5.9%. The fitted force constants give no imaginary phonon.", "The solution itself came to 1.07 W/(m K), as a mean over directions. That and the figures below may be far off, and count as no values. In our tests, crystals that were too anharmonic mostly came out at 0.4 to 0.9 times their measured conductivities, but CuI at 4 times. The force constants were fitted to the forces in 118 randomly displaced supercells, with Born charges found by perturbation theory with r²SCAN.", "By direction, the solution came to 0.84 W/(m K) along a, 1.42 along b and 0.92 along c, and its principal values are 0.62, 1.18 and 1.42. The lowest lies 39° from a.", "The heat capacity is 2.35 MJ/(m³ K). In displacements as large as classical thermal motion's, the cubic forces are 15% of the harmonic ones. The strongest bonds set that figure, which says little of a loosely held atom. Over all the modes, most of which carry little heat, the phonons' widths are on average 12.4% of their frequencies, and would be 5.9% without four-phonon scattering. Four-phonon collisions make 28% of the scattering of those that carry the heat.", "Half of the heat is carried by phonons below 60 cm⁻¹, and nine tenths below 250, in a spectrum that reaches 1504 and whose widest gap runs from 331 to 714. Half is carried by free paths of over 1.7 nm, in modes that hold 4.9% of the heat capacity. Half is carried by phonons that are faster than 1.7 km/s, and half by those that live longer than 1.2 ps. These medians follow whichever modes still carry the heat, so more scattering can raise them. Those figures are of the mean over directions. In the worst one, half of the heat is carried by modes that hold 2.3% of the heat capacity, and the carriers' velocities have a median component that way of 1.1 km/s, and their lifetimes a median of 1.4 ps. In the best, those are 3.0%, 1.7 km/s and 0.87 ps.", "By frequency, in steps of 50 cm⁻¹ from zero, the shares of the heat are 47, 19, 12, 4, 7 and 6%, with 4% above 300. By branch, counted from the lowest at each wavevector, the first 6 carry 14, 11, 7, 17, 5 and 2%, and the other 30 together 46%.", "These are the 8 modes with the largest shares of the heat on this mesh of 675 wavevectors, each with its number of equivalent wavevectors, its frequency, speed and lifetime, and their joint share: branch 4 at q = (1/15, 0, 0), ×2, 23 cm⁻¹, 4.0 km/s, 11 ps, 3.5%; branch 4 at q = (0, 1/5, 0), ×2, 35 cm⁻¹, 4.6 km/s, 7.2 ps, 3.0%; branch 4 at q = (1/15, 1/5, 0), ×4, 38 cm⁻¹, 4.1 km/s, 4.4 ps, 2.6%; branch 2 at q = (0, 1/5, 0), ×2, 15 cm⁻¹, 2.2 km/s, 22 ps, 2.1%; branch 1 at q = (1/15, 0, 0), ×2, 9 cm⁻¹, 1.9 km/s, 23 ps, 1.5%; branch 4 at q = (0, 0, 1/9), ×2, 35 cm⁻¹, 4.3 km/s, 3.7 ps, 1.5%; branch 4 at q = (1/15, 1/5, −1/9), ×4, 42 cm⁻¹, 3.6 km/s, 2.8 ps, 1.2%; branch 4 at q = (1/15, 0, −1/9), ×2, 28 cm⁻¹, 3.1 km/s, 6.1 ps, 1.1%. The modes nearest Γ also stand for the longer waves that the mesh misses, so their shares, and those of the lowest frequencies, depend on the mesh. The four-phonon rates are sampled at random, so the lifetime and share of a mode that is scattered mostly that way can be far off.", "It would be 38% higher without four-phonon scattering, 1% higher with one isotope of each element, and 1% lower by relaxation times, which treat every collision as resisting the flow. Tunnelling between modes gives 29% of it, or 0.31 W/(m K), which is left out of the shares of the heat above. Our own correction for the longest sound waves, which phono3py's mesh samples poorly, gives 7% of the conductivity. In grains of 100 nm, whose walls scatter every phonon, it is 1.01 W/(m K), or 94% as much. That includes 0.31 W/(m K) of tunnelling, which was calculated again with the walls' scattering added to the modes' widths. Of the heat in those grains, tunnelling aside, half is carried below 67 cm⁻¹ and nine tenths below 257, and the lowest three branches carry 29%. With tunnelling, the conductivity within such a grain is 0.80 W/(m K) along a, 1.35 along b and 0.85 along c. Tunnelling isn't calculated again for the mean values without four-phonon scattering and with one isotope of each element, but is held at 0.31 W/(m K).", "By the fitted force constants, the lowest optical mode at Γ is 18 cm⁻¹, moving the atoms mostly along a, with 97% of its kinetic energy on Ag; and the lowest mode of the waves that double the cell, at q = (0, 1/2, 0), is 13 cm⁻¹, moving the atoms mostly along a, with 87% of its kinetic energy on Ag and 11% on O. Under 40 cm⁻¹ the fit can be off by tens of cm⁻¹, and can hide a weak instability. A mode can be low because its atoms are heavy, so these shares needn't show which atom is held most loosely.", "At 300 K its phonons are strongly damped. Heat then also shifts their frequencies, which is left out, and can change the value by a third or more. The widths and the four-phonon share may be too high, and the conductivity too low, since the crystal has stiff bonds, with phonons up to 1504 cm⁻¹, and where such bonds swing, as in a molecular ion, this method can overstate four-phonon scattering.", "In its harmonic spectrum, by frozen waves, a mode at Γ or on the zone's boundary is too soft, beside the calculation's noise, to be sure of its frequency or that it's real."]}, "run_times": {"this_property": ["Drawing of randomly displaced supercells: 2 s on 4 vCPUs (AMD EPYC).", "r²SCAN single point, 102 runs: from 5 s (48 atoms, 12 k-points) to 41 s (60 atoms, 3×3×3 k-mesh) on 16 vCPUs, summing to 20 min.", "r²SCAN single point, 20 runs (36 atoms): from 21 s (12 k-points) to 36 s (16 k-points) on 4 vCPUs (Intel Xeon), summing to 9.8 min.", "r²SCAN DFPT permittivity and Born charges with their ground state (12 atoms, 96 k-points, further k-points of its own for the field's response): 36 s on 16 vCPUs (AMD EPYC).", "phono3py and FourPhonon, phonon Boltzmann transport with three-phonon scattering and randomly sampled four-phonon processes, after a fit of force constants to given forces (12 atoms, 675 three-phonon q-points): 4.2 min on 16 vCPUs (Intel Xeon).", "Together these used 7.2 vCPU-hours."]}}